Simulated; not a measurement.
{"formula": "BaAgSeF", "space_group": "P4/nmm", "property": "surface energy and band edges", "of": {"face": "(1 0 2)", "termination": "AgF, with Se at 0.44 Å beneath it as cut"}, "method": {"name": "r²SCAN on a slab, with HSE06 for the band edges that are marked so", "program": "dft", "known_error": "In our tests on ten faces, ionisation energies were on average 0.4 eV off in HSE06 and 0.8 in r²SCAN, and up to 1.1 and 1.7 too low (MgO), and seven faces' affinities 0.3 and 0.4 eV off on average, and up to 0.9 and 1.2; the surface energy is untested."}, "notes": ["The band edges are the crystal's own, and leave out the face's states in the gap.", "The cut breaks 7.1 Ba–Se (3.43 Å), 3.6 Ag–Se (2.78 Å) and 3.6 Ba–F (2.65 Å) bonds per nm², besides 3.6 Ag–Ag (3.08 Å) contacts, for the two new faces together.", "The slab is bare and stoichiometric. A learned potential (PET-OMat) chose its cut and starting positions, from which r²SCAN relaxed it, with its middle held. A reconstruction may have been missed.", "The remaining notes are on the crystal's structure and ground state.", "r²SCAN puts Cu's and Ag's filled d levels too high, so such a compound's gap is typically 0.6 to 1.1 eV too narrow, and can close."], "structure": {"origin_choice": 2, "cell": {"a": 4.354, "c": 9.489}, "sites": [["Ag", "2a", 0.75, 0.25, 0], ["Ba", "2c", 0.25, 0.25, 0.3411], ["Se", "2c", 0.25, 0.25, 0.8185], ["F", "2b", 0.75, 0.25, 0.5]], "relaxed_in": "r²SCAN", "starting_structure": "a calculated one from the Materials Project", "slab": {"atoms": 48, "thickness_A": 19.2, "surface_cell": {"a": 4.35, "b": 12.88, "gamma": 90.0}}}, "values": {"surface_energy_J_per_m2": 0.45, "ionisation_energy_eV": 4.23, "electron_affinity_eV": 2.48, "ionisation_energy_hse06_eV": 4.57, "electron_affinity_hse06_eV": 2.31, "gap_at_face_eV": 1.44, "filled_surface_states_above_valence_top_eV": 0.31, "tensile_surface_stress_averaged_over_directions_N_per_m": 0.5, "outer_atoms_move_out_from_slab_middle_A": {"Ag": -0.49, "F": -0.04}}, "ground_state": {"method": "r²SCAN", "program": "dft", "energy_above_hull_meV_per_atom": 0, "magnetic_order": "none"}, "run_times": {"this_property": ["The learned potential PET-OMat, first guess at the structure, which DFT may not use (8 atoms): 11 s on 4 vCPUs (AMD EPYC).", "The learned potential PET-OMat, screening and relaxations of candidate slabs, 3 runs (at most 128 atoms): from 39 s (1 face) to 4.8 min (12 faces) on 16 vCPUs (AMD EPYC), summing to 6.2 min.", "r²SCAN relaxation in a fixed cell, 8 runs (8 k-points, cell with vacuum): from 17 s (24 atoms, 5 steps) to 44 s (48 atoms, 4 steps) on 16 vCPUs (AMD EPYC), summing to 3.5 min.", "r²SCAN single point, 5 runs (cell with vacuum): from 16 s (32 atoms, 10 k-points) to 27 s (40 atoms, 10 k-points) on 16 vCPUs (AMD EPYC), summing to 1.9 min.", "r²SCAN single point, 10 runs: from 9 s (8 atoms, 80 k-points) to 45 s (24 atoms, 10 k-points, cell with vacuum) on 4 vCPUs (AMD EPYC), summing to 4.2 min.", "r²SCAN single point with band energies, 4 runs (bands at 21 k-points, cell with vacuum): from 41 s (40 atoms, 10 k-points) to 58 s (48 atoms, 10 k-points) on 16 vCPUs (AMD EPYC), summing to 3.4 min.", "r²SCAN single point with band energies, 2 runs (8 atoms, bands at 1 k-point): 9 s (75 k-points) and 10 s (64 k-points) on 4 vCPUs (AMD EPYC).", "HSE06 single point, 5 runs: from 13 s (8 atoms, 64 k-points) to 56 s (24 atoms, 6 k-points, cell with vacuum) on 16 vCPUs (AMD EPYC), summing to 3.3 min.", "Together these used 5.2 vCPU-hours.", "These runs were for 4 cuts of its faces together."]}}